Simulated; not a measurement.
{"formula": "ThAg5", "space_group": "F-43m", "property": "orbital make-up of the electronic states", "method": {"name": "r²SCAN, with Löwdin's projections of the states", "program": "our DFT code", "known_error": "In our tests on 61 crystals, our DFT code and VASP agreed within 0.05 eV on a centre and 1 point on a share nine times in ten, but another choice of orbitals often changes a share by 10 to 60% of itself, and typically moves a centre by 0.1 eV, or by 0.3 for an early metal's d and 0.7 for a metal's p."}, "notes": ["Our DFT code projects the states on free atoms' orbitals, made orthogonal by Löwdin's method, and our own script averages over energy, so counts and shares are approximate.", "A shell's centre is the mean energy of the middle 80% of its filled states, over all its element's atoms, and its marks are the means around their 10% and 90% points. Its count includes its share of the bonds, so a formally empty shell has one too.", "Energies are from the Fermi level, and states are counted down to −12 eV, or −17 for Th 6d. A shell may have gaps between its marks, so its centre is a mean and needn't be a level. Weight in a distant band can pull a mark far out, and the centre too.", "Densities of states are of both spins, and are converged to about 5%, except beside narrow peaks and in dips. Those at the Fermi level are averaged over about 0.1 eV, so beside a steep edge they take in its tail.", "The d shell of Th is wide enough to take in part of the neighbours' states, so its weight in the filled states and at the Fermi level can be too high.", "The f shell of Th is empty in the free atom, so its count is mixed in from other states, and its weight in the filled states and at the Fermi level depends much on the projection.", "These states are calculated without spin–orbit coupling, which would split Th 5f and Th 6d."], "caution": "Some of these results are doubtful; see the notes after them.", "structure": {"cell": {"a": 7.831}, "sites": [["Th", "4a", 0, 0, 0], ["Ag", "4c", 0.25, 0.25, 0.25], ["Ag", "16e", 0.624, 0.624, 0.624]], "relaxed_in": "r²SCAN", "starting_structure": "a calculated one from the Alexandria database"}, "values": {"filled_shells": {"Th 6d": {"electrons_per_atom": 3.1, "centre_eV": -2.56, "lower_mark_eV": -6.0, "upper_mark_eV": -0.3}, "Th 5f": {"electrons_per_atom": 0.5, "centre_eV": -2.09, "lower_mark_eV": -5.7, "upper_mark_eV": -0.1}, "Ag 4d": {"electrons_per_atom": 9.8, "centre_eV": -5.08, "lower_mark_eV": -6.3, "upper_mark_eV": -3.9}}, "states_at_the_fermi_level_per_eV_per_atom": 0.62, "mean_states_per_eV_per_atom_in_ranges_from_the_fermi_level": {"−1.5 to 0 eV": 0.38, "−0.3 to 0 eV": 0.52, "0 to 0.3 eV": 0.49, "0 to 1.5 eV": 0.54}, "shares_at_the_fermi_level_percent": {"Th 6d": 30, "Th 5f": 15, "Ag 4d": 9, "the rest": 46}, "states_at_the_fermi_level_per_eV_per_atom_of_its_element": {"Th 6d": 1.12, "Th 5f": 0.54, "Ag 4d": 0.068}}, "ground_state": {"method": "r²SCAN", "program": "our DFT code", "energy_above_hull_meV_per_atom": 20, "magnetic_order": "none"}, "notes_on_the_results": {"notes": ["Within 1.5 eV of the Fermi level the density of states, per eV and atom and averaged over about 0.1 eV, is highest (1.46) at the upper end of that range. Within 1.5 eV of the Fermi level it is lowest (0.099) at +0.50 eV.", "The rest of the states lies in shells that aren't named, such as most elements' outer s, or in no orbital, as between the atoms. At the Fermi level it is so large that the named shells are a poor description. Most metals' empty p shells aren't projected on, so their neighbours' counts and shares take in part of that weight."]}, "run_times": {"this_property": ["Our DFT code, r²SCAN single point with density of states (6 atoms, 8×8×8 k-mesh, 15×15×15 k-mesh for the density of states): 39 s on 4 vCPUs (Intel Xeon)."]}}